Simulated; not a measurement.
{"formula": "Sr6RhBi2", "space_group": "P-62m", "property": "Bader charges", "method": {"name": "r²SCAN+rVV10, with Bader's analysis of the density", "program": "our DFT code", "known_error": "In our tests on over 100 crystals, our DFT code's and VASP's mean charges of an element differed by 0.01 e in the median, and by about 0.3 e at most, in perchlorates, where our DFT code's match a calculation with all the electrons."}, "notes": ["Sites are numbered by element in the order of the structure's list, and are given only where an element's atoms differ by 0.05 e or more.", "A Bader charge is not an oxidation state: in a salt it's usually smaller, and in an alloy it also counts how the atoms share the space.", "Our own script averages the atoms' charges, and gives any maximum of the density on a bond between two like atoms of a non-metal or metalloid to those atoms.", "The values leave out spin–orbit coupling.", "The remaining notes are on the crystal's structure and ground state.", "r²SCAN+rVV10 can give a metal moments that are too large, or that the real one lacks, and can choose the wrong order."], "caution": "Some of these results are doubtful; see the notes after them.", "values": {"mean_charges_e": null}, "structure": {"cell": {"a": 8.814, "c": 4.786}, "sites": [["Sr", "3f", 0.4047, 0, 0], ["Sr", "3g", 0.7595, 0, 0.5], ["Rh", "1a", 0, 0, 0], ["Bi", "2d", "1/3", "2/3", 0.5]], "relaxed_in": "r²SCAN+rVV10", "starting_structure": "a calculated one from the Alexandria database"}, "ground_state": {"method": "r²SCAN+rVV10", "program": "our DFT code", "energy_above_hull_meV_per_atom": 56, "magnetic_order": "antiferromagnetic"}, "notes_on_the_results": {"notes": ["A run for this analysis departs from the ground state's: a moment differs by 0.35 μB. So one of the two isn't converged, or they are in different states. For that reason its figures, which follow, don't count as the crystal's values.", "Bader charges, in e, as each element's mean: Sr +1.20, Rh −2.98 and Bi −2.11.", "Where an element's atoms differ, their charges by site are: Sr1 +1.28 and Sr2 +1.12.", "The atoms' regions have mean volumes, in Å³, of: Sr 24.2, Rh 58.2 and Bi 59.4.", "The remaining notes are on the crystal's structure and ground state.", "The ground state leaves out spin–orbit coupling, which is strong on Rh, and can change or remove the moments, and with them the order and any gap."]}, "run_times": {"this_property": ["Our DFT code, r²SCAN+rVV10 single point with Bader charges, 2 runs (18 atoms, 6×6×6 k-mesh, spin-polarised): 2.1 to 2.5 min each on 16 vCPUs (AMD EPYC)."]}}